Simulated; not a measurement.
{"formula": "Sr2MgMoO6", "space_group": "I4/m", "property": "point defect", "of": {"defect": "Nb on Mo's site"}, "method": {"name": "HSE06 supercell at one k-point, with the atoms held where r²SCAN left them after a search in PBEsol, and corrected for its size", "program": "VASP 6.6.1, with our DFT code for the band gap and the permittivities, and pydefect 0.10.1 for the correction", "known_error": "Only two deep acceptors' levels were checked, which were 0.06 and 0.13 eV deeper than measured; it binds localised holes less deeply than our study in r²SCAN, by up to 2 eV in the widest gaps."}, "notes": ["Charges from +1 to −1 were calculated, in a supercell of 60 atoms whose images lie 9.6 Å apart. There, at one mean-value k-point, away from Γ, VASP relaxed ten defect structures with PBEsol, and then, with r²SCAN, the best at each charge that the defect held. A relaxation stops, often at its first step in the second functional, once it is predicted to gain under 4 meV more in the first or 8 meV in the second, and that gain is counted. One that runs out of steps may have up to 50 meV left. The size correction (after Kumagai and Oba) uses a static permittivity of 21 to 25 by axis.", "Where Nb has a partly filled d or f shell, its levels are less sure, since its structures and spins come from semilocal functionals, and a hybrid too can misplace such a shell.", "This Nb has no valence electron left to give once the defect's charge is −1, so at +1 the further holes are on the host's atoms. Only the nearest neighbours are listed, so longer bonds may be left out.", "In such a compound of Mo, HSE06's gap may be too wide as well as too narrow, and the levels' depths err with it.", "The remaining notes are on the crystal's structure and ground state.", "A measured crystal that otherwise matches it is reported with a distortion to a lower symmetry, which the calculated one lacks.", "The gap in r²SCAN is typically 20 to 30% too narrow, by our tests."], "caution": "Some of these results are doubtful; see the notes after them.", "values": {"host_band_gap_eV": 3.54, "stable_charges": [1, -1], "transition_levels": [{"charges": "+1/-1", "above_valence_band_eV": 0.83, "below_conduction_band_eV": 2.71}]}, "structure": {"cell": {"a": 5.559, "c": 7.96}, "sites": [["Sr", "4d", 0, 0.5, 0.25], ["Mg", "2a", 0, 0, 0], ["Mo", "2b", 0, 0, 0.5], ["O", "4e", 0, 0, 0.259], ["O", "8h", 0.2239, 0.2946, 0]], "relaxed_in": "r²SCAN", "starting_structure": "a calculated one from the Materials Project"}, "ground_state": {"method": "r²SCAN", "program": "our DFT code", "energy_above_hull_meV_per_atom": 0, "magnetic_order": "none"}, "notes_on_the_results": {"notes": ["VASP then ran HSE06 on three of the defect's structures and on the perfect cell, with the atoms held. Those are the states that were stable in r²SCAN or might become so, with any other spin that lay lowest in PBEsol but that neither of the two could hold, and the hybrid hasn't tested any other charge. The valence-band top is the perfect cell's highest level, moved by r²SCAN's step from its k-point to the true top, and the gap of 3.5 eV is HSE06's by our DFT code.", "As the Fermi level rises through the gap, the defect's charge goes from +1 to −1. (+1/−1) lies 0.83 eV above the valence-band top and 2.71 eV below the conduction-band bottom. It takes more than one electron at once (negative U), and there the charge 0 lies 0.19 eV higher.", "Counting from the valence-band top, the study from r²SCAN's energies, in the same gap, has (+1/0) unsettled at 0.54 eV; (0/−1) at 0.91 eV. That study's energy at a charge of 0 isn't plain r²SCAN's, whose self-interaction tends to spread a carrier. The trapped hole's energy is taken from its orbital, as calculated in the same structure without that carrier.", "At a charge of −1, it has 6 O at 1.99 Å, where Mo had 6 O at 1.91 Å. At a charge of +1, it has 6 O at 1.88 to 2.17 Å, where Mo had 6 O at 1.91 Å, and one O atom has moved 1.3 Å off its site, and two O have formed a bond of 1.51 Å.", "With self-interaction taken out, the study in r²SCAN traps a hole 0.91 eV from the valence-band top, at a charge of 0. Methods can differ by half an eV or more on such a carrier, even on one structure."]}, "run_times": {"this_property": ["Our DFT code, r²SCAN single point (10 atoms, 4×4×4 k-mesh): 7 s on 4 vCPUs (AMD EPYC).", "Our DFT code, HSE06 single point with band energies (10 atoms, 4×4×4 k-mesh, bands at 3 k-points): 27 s on 16 vCPUs (AMD EPYC).", "Our DFT code, r²SCAN single point with band energies (10 atoms, 6×6×6 k-mesh, bands at 4 k-points): 8 s on 4 vCPUs (AMD EPYC).", "Our DFT code, r²SCAN DFPT Γ-point phonons, permittivity and Born charges with their ground state (10 atoms, 5×5×5 k-mesh, further k-points of its own for the field's response): 13 s on 16 vCPUs (AMD EPYC).", "pydefect, finite-size charge corrections, 17 runs: 1 to 4 s each on 4 vCPUs, summing to 44 s.", "Its runs, timed or not, include those on the perfect crystal, and the semilocal search for the defect's structures."]}}